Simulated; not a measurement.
{"series": "an adatom's exchange into the top layer, as the face changes (dopant: Si; its sublattice: cation sites; crystal: GaN; cover: none)", "what_changes": "the face", "about": "These values are gathered from the members' own records, and the series may have further members that aren't given here. A pair of members is compared in the methods that have both. The methods disagree on it if two put it in opposite orders, each by more than any stated margin, and it's otherwise too close to tell if one is within that margin. Signs are counted likewise. A percentage is null where the mean size is within the margin. Agreement between methods doesn't show that they're right.", "quantities": [{"quantity": "the barrier from the lowest earlier minimum on the surface to the saddle, in eV", "methods_and_checks": ["Plane-wave PAW DFT on slabs in the DFT code, with no zero-point terms. A learned potential proposed the structures, r²SCAN+rVV10 converged them, and any other method is a single point on those. This sort of step hasn't been checked against measurements. Where 17 of our saddles' energies from the gas were set against experiments, mostly for small molecules on silicon and metals, r²SCAN+rVV10 was off by 0.38 eV on average (70% of their mean size), and too low in 16. On the same structures the error was 0.30 eV (55%) in rev-vdW-DF2, 0.28 eV (51%) in RPBE. RPBE has no dispersion term, so can put a state that dispersion binds, as it does a large adsorbed molecule, far too high. The methods' agreement is therefore also counted without it."], "members": [{"member": "(10-10)", "r²SCAN+rVV10": 0.83, "HSE06-D3(BJ)": 0.95, "rev-vdW-DF2": 0.81, "RPBE": 0.8}, {"member": "(11-20)", "note": "Its own record lists a doubt. ", "r²SCAN+rVV10": 0.9, "HSE06-D3(BJ)": 0.91, "rev-vdW-DF2": 0.88, "RPBE": 0.86}], "agreement": {"margin": 0.03, "all methods but RPBE": {"on_each_member's_sign": {"agree": 2, "disagree": 0}, "on_each_pair's_order": {"agree": 0, "disagree": 1}}, "all methods": {"on_each_member's_sign": {"agree": 2, "disagree": 0}, "on_each_pair's_order": {"agree": 0, "disagree": 1}}, "HSE06-D3(BJ) against r²SCAN+rVV10": {"on_each_member's_sign": {"agree": 2, "disagree": 0}, "on_each_pair's_order": {"agree": 0, "disagree": 1}, "mean_difference": 0.065, "mean_absolute_difference_as_percent_of_the_mean_size": 7.5, "mean_absolute_difference_in_changes_between_members_as_percent_of_their_mean_size": 157.1}, "rev-vdW-DF2 against r²SCAN+rVV10": {"on_each_member's_sign": {"agree": 2, "disagree": 0}, "on_each_pair's_order": {"agree": 1, "disagree": 0}, "mean_difference": -0.02, "mean_absolute_difference_as_percent_of_the_mean_size": 2.3, "mean_absolute_difference_in_changes_between_members_as_percent_of_their_mean_size": 0.0}, "RPBE against r²SCAN+rVV10": {"on_each_member's_sign": {"agree": 2, "disagree": 0}, "on_each_pair's_order": {"agree": 1, "disagree": 0}, "mean_difference": -0.035, "mean_absolute_difference_as_percent_of_the_mean_size": 4.0, "mean_absolute_difference_in_changes_between_members_as_percent_of_their_mean_size": 14.3}}}, {"quantity": "the largest rise on the whole way from the reactants to the products, any desorption included, in eV", "methods_and_checks": ["Plane-wave PAW DFT on slabs in the DFT code, with no zero-point terms. A learned potential proposed the structures, r²SCAN+rVV10 converged them, and any other method is a single point on those. This sort of step hasn't been checked against measurements. Where 17 of our saddles' energies from the gas were set against experiments, mostly for small molecules on silicon and metals, r²SCAN+rVV10 was off by 0.38 eV on average (70% of their mean size), and too low in 16. On the same structures the error was 0.30 eV (55%) in rev-vdW-DF2, 0.28 eV (51%) in RPBE. RPBE has no dispersion term, so can put a state that dispersion binds, as it does a large adsorbed molecule, far too high. The methods' agreement is therefore also counted without it."], "members": [{"member": "(10-10)", "r²SCAN+rVV10": 0.83, "HSE06-D3(BJ)": 0.95, "rev-vdW-DF2": 0.81, "RPBE": 0.8}, {"member": "(11-20)", "note": "Its own record lists a doubt. ", "r²SCAN+rVV10": 0.9, "HSE06-D3(BJ)": 0.91, "rev-vdW-DF2": 0.88, "RPBE": 0.86}], "agreement": {"margin": 0.03, "all methods but RPBE": {"on_each_member's_sign": {"agree": 2, "disagree": 0}, "on_each_pair's_order": {"agree": 0, "disagree": 1}}, "all methods": {"on_each_member's_sign": {"agree": 2, "disagree": 0}, "on_each_pair's_order": {"agree": 0, "disagree": 1}}, "HSE06-D3(BJ) against r²SCAN+rVV10": {"on_each_member's_sign": {"agree": 2, "disagree": 0}, "on_each_pair's_order": {"agree": 0, "disagree": 1}, "mean_difference": 0.065, "mean_absolute_difference_as_percent_of_the_mean_size": 7.5, "mean_absolute_difference_in_changes_between_members_as_percent_of_their_mean_size": 157.1}, "rev-vdW-DF2 against r²SCAN+rVV10": {"on_each_member's_sign": {"agree": 2, "disagree": 0}, "on_each_pair's_order": {"agree": 1, "disagree": 0}, "mean_difference": -0.02, "mean_absolute_difference_as_percent_of_the_mean_size": 2.3, "mean_absolute_difference_in_changes_between_members_as_percent_of_their_mean_size": 0.0}, "RPBE against r²SCAN+rVV10": {"on_each_member's_sign": {"agree": 2, "disagree": 0}, "on_each_pair's_order": {"agree": 1, "disagree": 0}, "mean_difference": -0.035, "mean_absolute_difference_as_percent_of_the_mean_size": 4.0, "mean_absolute_difference_in_changes_between_members_as_percent_of_their_mean_size": 14.3}}}, {"quantity": "the reaction energy, in eV", "methods_and_checks": ["Plane-wave PAW DFT on slabs in the DFT code, with no zero-point terms. A learned potential proposed the structures, r²SCAN+rVV10 converged them, and any other method is a single point on those. This sort of step hasn't been checked against measurements. Where 17 of our saddles' energies from the gas were set against experiments, mostly for small molecules on silicon and metals, r²SCAN+rVV10 was off by 0.38 eV on average (70% of their mean size), and too low in 16. On the same structures the error was 0.30 eV (55%) in rev-vdW-DF2, 0.28 eV (51%) in RPBE. RPBE has no dispersion term, so can put a state that dispersion binds, as it does a large adsorbed molecule, far too high. The methods' agreement is therefore also counted without it."], "members": [{"member": "(10-10)", "r²SCAN+rVV10": -1.49, "HSE06-D3(BJ)": -1.62, "rev-vdW-DF2": -1.67, "RPBE": -1.75}, {"member": "(11-20)", "note": "Its own record lists a doubt. ", "r²SCAN+rVV10": -2.15, "HSE06-D3(BJ)": -2.2, "rev-vdW-DF2": -2.11, "RPBE": -2.08}], "agreement": {"margin": 0.03, "all methods but RPBE": {"on_each_member's_sign": {"agree": 2, "disagree": 0}, "on_each_pair's_order": {"agree": 1, "disagree": 0}}, "all methods": {"on_each_member's_sign": {"agree": 2, "disagree": 0}, "on_each_pair's_order": {"agree": 1, "disagree": 0}}, "HSE06-D3(BJ) against r²SCAN+rVV10": {"on_each_member's_sign": {"agree": 2, "disagree": 0}, "on_each_pair's_order": {"agree": 1, "disagree": 0}, "mean_difference": -0.09, "mean_absolute_difference_as_percent_of_the_mean_size": 4.9, "mean_absolute_difference_in_changes_between_members_as_percent_of_their_mean_size": 12.1}, "rev-vdW-DF2 against r²SCAN+rVV10": {"on_each_member's_sign": {"agree": 2, "disagree": 0}, "on_each_pair's_order": {"agree": 1, "disagree": 0}, "mean_difference": -0.07, "mean_absolute_difference_as_percent_of_the_mean_size": 6.0, "mean_absolute_difference_in_changes_between_members_as_percent_of_their_mean_size": 33.3}, "RPBE against r²SCAN+rVV10": {"on_each_member's_sign": {"agree": 2, "disagree": 0}, "on_each_pair's_order": {"agree": 1, "disagree": 0}, "mean_difference": -0.095, "mean_absolute_difference_as_percent_of_the_mean_size": 9.1, "mean_absolute_difference_in_changes_between_members_as_percent_of_their_mean_size": 50.0}}}]}